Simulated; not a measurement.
{"formula": "CaMg6Ag4", "space_group": "P-6m2", "property": "plasma frequency and Fermi velocity", "method": {"name": "r²SCAN", "program": "The DFT code and BoltzTraP2 26.3.1", "known_error": "In our tests on 28 metals, its plasma frequencies missed the measured ones by 13% in the median and were mostly too high, most of all in the magnets Fe and FeSn, at 1.7 and 2.6 times the measured."}, "notes": ["BoltzTraP2 interpolated the bands from 495 irreducible k-points. The sums over the Fermi surface are at 300 K, without spin–orbit coupling. The plasma frequency is Drude's, unscreened. All electrons are taken to have one mean free path λ, which isn't calculated. Correlations that make electrons heavier are left out."], "structure": {"cell": {"a": 7.852, "c": 4.433}, "sites": [["Ca", "1a", 0, 0, 0], ["Mg", "3j", 0.5329, 0.4671, 0], ["Mg", "3k", 0.2003, 0.7997, 0.5], ["Ag", "1c", "1/3", "2/3", 0], ["Ag", "3k", 0.7938, 0.2062, 0.5]], "relaxed_in": "r²SCAN", "starting_structure": "a calculated one from the Alexandria database"}, "values": {"plasma_frequency_eV": 5.45, "rms_fermi_velocity_1e5_m_per_s": 7.38, "resistivity_times_mean_free_path_1e-16_ohm_m2": 13.1, "lowest_plasma_frequency_eV": 4.64, "highest_plasma_frequency_eV": 6.79, "resistivity_times_mean_free_path_along_best_axis_1e-16_ohm_m2": 9.34, "resistivity_times_mean_free_path_along_worst_axis_1e-16_ohm_m2": 16.4}, "ground_state": {"method": "r²SCAN", "program": "dft", "energy_above_hull_meV_per_atom": 43, "magnetic_order": "none"}, "notes_on_the_results": {"notes": ["The plasma frequency is 4.64 eV in the ab plane and 6.79 along c, with a root mean square of 5.45. On their own k-mesh, these sums have 0.45 states per eV and atom at the Fermi level.", "The resistivity times λ is 16.4 × 10⁻¹⁶ Ω m² in the ab plane and 9.34 along c, with a harmonic mean of 13.1."]}, "run_times": {"this_property": ["r²SCAN single point with band energies (11 atoms, 225 k-points, bands at 42 k-points): 23 s on 4 vCPUs (AMD EPYC).", "r²SCAN single point with band energies, 6 runs (11 atoms, 225 k-points): from 12 s (bands at 209 k-points) to 38 s (bands at 495 k-points) on 16 vCPUs (AMD EPYC), summing to 2.3 min.", "BoltzTraP2, band interpolation and Boltzmann transport, 4 runs (11 atoms, 7 bands): from 5 s (42 irreducible k-points) to 17 s (209 irreducible k-points) on 4 vCPUs (AMD EPYC), summing to 50 s.", "Together these used 41 vCPU-minutes."]}}